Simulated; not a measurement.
{"formula": "NaSm2IrO6", "space_group": "P2_1/c", "property": "effective masses", "method": {"name": "r²SCAN without spin–orbit coupling or phonons, as the bare bands' conductivity masses, averaged over each edge's carriers at 300 K", "program": "Our DFT code and BoltzTraP2 26.3.1", "known_error": "We have no test on magnets or on bands as narrow as its electrons' and holes', whose masses depend strongly on the functional, and whose real carriers often hop as small polarons."}, "notes": ["A carrier's mass is the harmonic mean over directions.", "The distance to the next band is the least at one k-point, among the states within 0.1 eV of the edge.", "Spin–orbit coupling on its heavy atoms can change the masses markedly.", "Real 4f levels, which are left out, can lie within the gap, and then take the place of a band edge.", "The moments are held in their order, which a real crystal may have lost at 300 K. Another order, even of nearly the same energy, can halve or double a heavy mass.", "The remaining notes are on the crystal's structure and ground state.", "Sm is calculated as trivalent, with its 4f electrons held in the core, so their moment and levels are left out. Its PAW file is pslibrary's, regenerated with an added f projector that was set by agreement with VASP.", "Sm's empty 4f level may really lie below the conduction band, and narrow the gap.", "The ground state's values with spin–orbit coupling are our DFT code's without it, plus the changes that VASP finds in r²SCAN, since our DFT code can't add it with our PAW files that hold 4f electrons in the core.", "The magnetic orders were compared without spin–orbit coupling, which is strong on Ir, and can change which is lowest.", "r²SCAN can choose the wrong magnetic order, or give one to a crystal that really has none."], "caution": "Some of these results are doubtful; see the notes after them.", "structure": {"cell": {"a": 5.448, "b": 5.865, "c": 9.416, "beta": 123.02}, "sites": [["Na", "2a", 0, 0, 0], ["Sm", "4e", 0.2219, 0.0755, 0.7432], ["Ir", "2d", 0.5, 0, 0.5], ["O", "4e", 0.1446, 0.1739, 0.4447], ["O", "4e", 0.2752, 0.7203, 0.4319], ["O", "4e", 0.3878, 0.0523, 0.2633]], "relaxed_in": "r²SCAN", "starting_structure": "a measured one from the Crystallography Open Database"}, "values": {"electron_mass_mₑ": 3.8, "electron_masses_by_direction_mₑ": {"along b": 1.5, "at 9° from c": 15, "at 9° from the normal to the bc plane": 29}, "electron_density_of_states_mass_mₑ": 6.8, "effective_density_of_conduction_states_at_300_K_per_cm3": 4.5e+20, "distance_to_the_next_conduction_band_of_its_spin_eV": 0.0, "hole_mass_mₑ": 9.0, "hole_masses_by_direction_mₑ": {"at 16° from the normal to the bc plane": 5.4, "along b": 12, "at 16° from c": 16}, "hole_density_of_states_mass_mₑ": 15, "effective_density_of_valence_states_at_300_K_per_cm3": 1.4e+21, "distance_to_the_next_valence_band_of_its_spin_eV": 0.0}, "ground_state": {"method": "r²SCAN", "program": "our DFT code", "energy_above_hull_meV_per_atom": 5, "magnetic_order_without_4f_moments": "antiferromagnetic"}, "notes_on_the_results": {"notes": ["The gap of these bands, 0.32 eV, is well under HSE06's, 1.51, but HSE06 can overstate the gaps of such compounds, so either may be the nearer.", "The real crystal may be a metal, without these band edges.", "The magnetic cell is twice as large as the crystal's primitive cell. That folds the bands, so the next band can be the same one, brought from another wavevector.", "The remaining notes are on the crystal's structure and ground state.", "The ground state's band edges weren't searched for again with spin–orbit coupling, so its gap with that may be too wide.", "Without a U, the gap in r²SCAN of a compound with moments on an open d shell can be several times too narrow.", "By the formula's charges, its Ir has four 5d electrons, and in an octahedron spin–orbit coupling usually leaves such an ion with no moment (J = 0). So the real crystal may well have no moments on Ir, and no order of them. In our tests K₂OsBr₆ and Ba₂YIrO₆ kept their moments even with the coupling, though both are really non-magnetic (Warzanowski et al., doi:10.1103/PhysRevB.108.125120, 2023; and Hammerath et al., arXiv:1707.06027, 2017)."]}, "run_times": {"this_property": ["Our DFT code, r²SCAN single point with band energies, 6 runs (40 atoms, 80 k-points, spin-polarised): from 28 s (bands at 2 k-points) to 3.9 min (bands at 320 k-points) on 16 vCPUs (AMD EPYC), summing to 11 min.", "BoltzTraP2, band interpolation and Boltzmann transport (40 atoms, 16 bands, 527 irreducible k-points): 6 s on 4 vCPUs (Intel Xeon).", "Together these used 3.0 vCPU-hours."]}}